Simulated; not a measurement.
{"formula": "Cu2CdSnSe2S2", "space_group": "C2", "property": "point defect", "of": {"defect": "Li on Cd's site"}, "method": {"name": "HSE06 supercell at one k-point, with the atoms held where r²SCAN left them after a search in PBEsol, and corrected for its size", "program": "VASP 6.6.1, with our DFT code for the band gap and the permittivities, and pydefect 0.10.1 for the correction"}, "notes": ["Charges from +1 to −1 were calculated, in a supercell of 48 atoms whose images lie 10.6 Å apart. There, at one mean-value k-point, away from Γ, VASP relaxed eight defect structures with PBEsol, and then, with r²SCAN, the best at each charge that the defect held. A relaxation stops, often at its first step in the second functional, once it is predicted to gain under 4 meV more in the first or 8 meV in the second, and that gain is counted. One that runs out of steps may have up to 50 meV left. The size correction (after Kumagai and Oba) uses a static permittivity of 12.2 to 12.8 by axis, from our DFT code's perturbation theory with r²SCAN. That functional gives this crystal a direct gap of only 0.12 eV, so the permittivity is a rough one, from a coarse k-mesh that avoids the points of high symmetry.", "Only the nearest neighbours are listed, so longer bonds may be left out.", "A shallow level's depth isn't the hybrid's own, since the model takes its mass and permittivity from the study in r²SCAN.", "The remaining notes are on the crystal's structure and ground state.", "r²SCAN puts Cu's and Ag's filled d levels too high, so such a compound's gap is typically 0.6 to 1.1 eV too narrow, and can close."], "caution": "Some of these results are doubtful; see the notes after them.", "values": {"host_band_gap_eV": 0.86, "stable_charges": [0, -1], "transition_levels": [{"charges": "0/-1", "above_valence_band_eV": 0.04, "below_conduction_band_eV": 0.81, "kind": "shallow acceptor"}]}, "structure": {"cell": {"a": 12.514, "b": 5.706, "c": 5.722, "beta": 116.73}, "sites": [["Cu", "4c", 0.2497, 0, 0.7203], ["Cd", "2a", 0, 0.992, 0], ["Sn", "2b", 0, 0.5105, 0.5], ["Se", "4c", 0.143, 0.2598, 0.8858], ["S", "4c", 0.1374, 0.7453, 0.3945]], "relaxed_in": "r²SCAN", "starting_structure": "a calculated one from the Open Quantum Materials Database"}, "ground_state": {"method": "r²SCAN", "program": "our DFT code", "energy_above_hull_meV_per_atom": 16, "magnetic_order": "none"}, "notes_on_the_results": {"notes": ["VASP then ran HSE06 on two of the defect's structures and on the perfect cell, with the atoms held. Those are the states that were stable in r²SCAN or might become so, and the hybrid hasn't tested any other charge. The valence-band top is the perfect cell's highest level, moved by r²SCAN's step from its k-point to the true top, and the gap of 0.9 eV is HSE06's by our DFT code. These values leave out spin–orbit coupling, which hardly changes the ground state's gap.", "As the Fermi level rises through the gap, the defect's charge goes from 0 to −1. (0/−1) is shallow: no deeper state of its hole was found, and a hydrogen-like model with a calculated band mass of 0.51 free-electron masses binds it by roughly 0.045 eV. No positive state was found to be stable in the gap.", "Counting from the valence-band top, the study from r²SCAN's energies, in the same gap, has (0/−1) shallow, about 0.045 eV from the valence-band top by a hydrogen-like model.", "At a charge of −1, it has 2 S at 2.46 Å and 2 Se at 2.59 Å, where Cd had 2 S at 2.56 Å and 2 Se at 2.65 Å.", "In HSE06 some of the charge is in a band at a charge of 0, so that state is left out.", "These further numbers aren't settled. A state at a charge of 0 isn't counted, since some of the charge is in a band. If it is counted, then by HSE06's own states, at 0 and −1, (0/−1) lies 0.18 eV above the valence-band top. The energy of so spread a hole depends on the cell. At its one k-point, the perfect crystal's highest filled level lies 0.12 eV below the valence-band top, and the hole gains up to 0.12 eV by exchange with itself."], "on_the_method": {"known_error": "Only two deep acceptors' levels were checked, which were 0.06 and 0.13 eV deeper than measured."}}, "run_times": {"this_property": ["Our DFT code, r²SCAN single point (8 atoms, 48 k-points): 10 s on 4 vCPUs (AMD EPYC).", "Our DFT code, HSE06 single point with band energies, 2 runs (8 atoms, 75 k-points): 2.0 min (bands at 1 k-point) and 2.0 min (bands at 5 k-points) on 16 vCPUs (AMD EPYC).", "Our DFT code, HSE06 single point (8 atoms, 75 k-points): 82 s on 16 vCPUs (AMD EPYC).", "Our DFT code, r²SCAN single point with band energies (8 atoms, 5×5×5 k-mesh, bands at 4 k-points): 16 s on 4 vCPUs (AMD EPYC).", "Our DFT code, r²SCAN DFPT permittivity and Born charges with their ground state (8 atoms, 48 k-points): 2.9 min on 16 vCPUs (AMD EPYC).", "Our DFT code, r²SCAN DFPT Γ-point phonons with their ground state (8 atoms, 48 k-points): 16 min on 16 vCPUs (AMD EPYC).", "pydefect, finite-size charge corrections, 8 runs: 2 to 3 s each on 4 vCPUs (AMD EPYC), summing to 17 s.", "Its runs, timed or not, include those on the perfect crystal, and the semilocal search for the defect's structures."]}}